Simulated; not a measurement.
{"formula": "MnRuIr3", "space_group": "C2/m", "property": "altermagnetism and spin splitting", "method": {"name": "r²SCAN", "program": "dft", "known_error": "Its classing of a given order agreed with a second analysis for all 137 antiferromagnets in our tests, so it is as sure as the calculated order and structure."}, "notes": ["In the calculated order, spins are opposed in all of the Mn–Mn pairs at 2.72 Å and in none at 3.84 Å. The real crystal's pattern can be another.", "The values leave out spin–orbit coupling.", "The remaining notes are on the crystal's structure and ground state.", "r²SCAN can give a metal moments that are too large, or that the real one lacks, and can choose the wrong order."], "structure": {"cell": {"a": 13.689, "b": 3.837, "c": 5.385, "beta": 100.59}, "sites": [["Mn", "4i", 0.1999, 0, 0.3493], ["Ru", "4i", 0.401, 0, 0.958], ["Ir", "4i", -0.0003, 0, 0.2454], ["Ir", "4i", 0.2, 0, 0.8501], ["Ir", "4i", 0.3983, 0, 0.4529]], "relaxed_in": "r²SCAN", "starting_structure": "a calculated one from the Alexandria database"}, "values": {"is_altermagnet": false, "largest_spin_moment_within_a_sphere_μB": 3.5}, "ground_state": {"method": "r²SCAN", "program": "dft", "energy_above_hull_meV_per_atom": 52, "magnetic_order": "antiferromagnetic"}, "notes_on_the_results": {"notes": ["It isn't an altermagnet, since a translation takes one spin's atoms to the other's, which makes the two spins' bands the same at every k-point. None of the orders that were searched is one."]}}